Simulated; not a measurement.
{"material": "amorphous SiO₂/largely crystalline HfO₂ with an oxide layer of 50% Sn and 50% Ti, at 10.9×10¹⁴ cations/cm²", "family": "thinner and thicker dipole layers between amorphous silica and largely crystalline hafnia", "design": {"dopant": "Ti", "codopant": "Sn", "share": 50, "cations": 12}, "added_cations_1e14_per_cm2": {"Sn": 5.44, "Ti": 5.44}, "method": "Learned potentials made this structure. NEP89 quenched the two films, and PET-MAD relaxed them, and then, with every mass set to 25 u, melted the middle of the stack at 5000 K, held it at 3200 K for 4.5 ps, cooled it to 1400 K in 9 ps and then to 100 K, and relaxed it. r²SCAN at 500 eV (PAW, Γ point, dipole correction) then relaxed it for up to 12 steps, towards 0.12 eV/Å. Atoms tagged 0 stayed where the potentials put them, and those tagged 2 moved as one body. The undoped stacks' and crystalline oxides' values were calculated beforehand in the DFT code, with the same PAW files. A threshold shift is the vacuum step of a blank, which is the same stack with a layer of HfO₂, less this stack's. The blank's layer has as many cations as this one. What HSE06 adds to the blank is taken from a blank with eight. No cell was tested for whether bonds still join the silica to the hafnia.", "check_against_measurements": "At this dose the method failed its check. With La, Al and Y, mean shifts from the blank were 0.37 V off, where predicting no shift gives 0.29, though the three came out in the measured order. From the stack with no layer, which wasn't the check's zero, they were 0.20 V off. The measured values were interpolated or scaled from other doses, and the other elements and quantities are unchecked at this one. No measured shift was compared for Sn. Measured with Ti alone, in other stacks: about +0.25 V for 1 nm of its oxide (Maeng et al., Applied Physics Letters 96, 082905, 2010).", "limits": "There is no silicon channel, gate metal or fixed charge, and the layer was put at the interface by hand. The potentials have no explicit long-range electrostatics. PET-MAD's energies favour large dipoles more than r²SCAN's do, so it probably exaggerates differences between layers. The slab's free faces can set its gap. The melt's height is fixed by an assumed volume for each oxide, which the added thickness mostly repeats.", "note": "This is one small glass. Its step scatters from glass to glass by 0.6 to 1.2 V, depending on the layer, so only the mean of many is a prediction. A state's shares are as the DFT code divides it among the atoms, and another division would give other shares.", "zero_of_the_shifts": "The blank only adds HfO₂ to HfO₂, which should shift nothing, yet its vacuum step lies 0.41 ± 0.05 V from that of the stack with no layer, for an unknown cause. So the zero of these shifts is unsure by about that much, and those from the blank were mostly more negative than the measured ones. This layer's mean shift is negative from the blank and positive from the stack with no layer, so the calculation doesn't show which way it moves a threshold.", "threshold_shift_of_all_cells_V": {"mean": -0.137, "standard_error": 0.065, "cells": 120, "mean_from_the_stack_with_no_layer": 0.294}, "r2SCAN": {"vacuum_step_hafnia_less_silica_eV": -1.29, "slab_gap_eV": 3.119, "highest_filled_state_shares": {"O": 0.95, "Si": 0.0, "Hf": 0.04, "Ti": 0.0, "Sn": 0.0}, "lowest_empty_state_shares": {"O": 0.5, "Si": 0.01, "Hf": 0.02, "Ti": 0.18, "Sn": 0.29}, "threshold_shift_V": -0.423, "largest_force_left_eV_per_angstrom": 0.104, "dopants": {"Sn": {"effective_coordination_number": 5.04, "oxygen_bond_angstrom": 2.027, "share_of_its_oxygens_on_Si": 0.17, "share_of_its_oxygens_on_Hf": 0.61}, "Ti": {"effective_coordination_number": 4.38, "oxygen_bond_angstrom": 1.859, "share_of_its_oxygens_on_Si": 0.23, "share_of_its_oxygens_on_Hf": 0.58}}, "Si_O_Si_bridges": 43, "oxygens_on_one_Si": 10, "O_O_bonds": 0}, "structure_from_the_learned_potentials": {"cell_angstrom": [10.5, 10.5, 30.0], "elements": "O Si Si O O Si Si O O Si O O O O O O Si Si O O O O O Si O O O O O Si O O Si Si Si O O O O O Si O Si O O Si O Si O O O O O O Si Si Si O Si O Si O O O O O Si Si Si O O O O O O O Hf O O Hf Hf O Hf O Hf O O Hf O O O Hf O O Hf O Hf O O Hf O O O O Hf O O O Hf Hf O O O Hf O Hf O Hf O O O Hf O Hf O Hf O O O Hf O O Hf O O Hf O Hf O O O Hf O O Ti Ti O Sn O O O O O O Sn Sn O O Sn Ti O O O O Ti O O O O O Sn Sn O Ti O O Ti O O O", "tags": "011101101001001000001100111100000101100011010011010001100011010011011000122121121211212112122221111211222212211222212111211221121211122122112122111111111111111111111111111111111111", "positions_angstrom": [[3.617, 1.126, 7.19], [2.667, 1.767, 14.231], [7.984, 0.904, 11.906], [8.514, 1.195, 10.36], [2.63, 7.328, 5.363], [7.01, 6.077, 11.498], [3.032, 2.567, 11.301], [6.095, 4.151, 5.6], [6.748, 0.995, 15.749], [1.507, 3.139, 5.986], [9.418, 0.23, 5.817], [1.786, 8.393, 9.592], [2.141, 4.634, 5.747], [0.182, 6.115, 5.809], [6.297, 2.921, 9.896], [10.441, 2.784, 5.654], [6.279, 2.517, 5.791], [1.749, 6.162, 6.139], [7.219, 9.412, 6.669], [8.988, 1.961, 7.74], [3.33, 8.863, 13.584], [8.928, 1.361, 13.162], [2.459, 2.173, 5.089], [8.832, 9.543, 6.77], [6.765, 4.54, 11.996], [4.239, 8.61, 10.891], [9.903, 8.348, 10.36], [1.406, 7.533, 18.885], [9.32, 8.074, 6.374], [2.61, 7.685, 8.459], [4.846, 8.746, 6.13], [6.202, 2.205, 7.39], [6.778, 5.261, 6.591], [7.882, 8.548, 13.04], [9.443, 6.507, 6.745], [0.348, 0.349, 9.844], [6.662, 1.832, 12.156], [1.699, 2.822, 7.581], [9.465, 6.393, 8.377], [7.808, 2.2, 5.339], [0.726, 9.329, 10.374], [5.772, 6.442, 10.541], [3.26, 8.761, 5.907], [0.47, 5.946, 10.413], [5.09, 1.649, 5.074], [9.194, 1.832, 6.115], [2.967, 1.821, 9.82], [2.996, 8.473, 12.039], [9.324, 9.931, 8.268], [8.401, 6.182, 10.709], [3.969, 6.852, 8.773], [2.619, 8.9, 7.384], [6.53, 4.688, 8.091], [2.512, 3.313, 14.71], [6.06, 3.166, 11.462], [3.077, 2.262, 8.217], [6.088, 8.315, 7.036], [6.265, 6.781, 6.546], [9.679, 6.777, 9.934], [2.711, 1.633, 12.603], [3.602, 1.123, 5.559], [2.015, 3.807, 11.289], [8.343, 5.433, 6.246], [1.749, 6.509, 7.747], [7.703, 9.799, 11.997], [7.032, 7.216, 12.648], [5.746, 3.326, 8.468], [9.423, 0.846, 9.045], [5.012, 7.631, 9.792], [5.972, 8.356, 8.669], [3.092, 10.142, 5.056], [4.138, 3.494, 8.317], [0.613, 5.604, 13.263], [0.337, 7.866, 22.92], [0.386, 9.617, 24.875], [0.994, 5.269, 16.748], [1.752, 9.615, 23.4], [4.116, 7.769, 18.949], [6.72, 9.583, 21.338], [7.001, 2.608, 23.418], [0.329, 7.838, 20.792], [5.589, 0.863, 22.93], [10.43, 7.263, 17.35], [3.937, 1.913, 20.392], [9.592, 4.359, 24.51], [3.563, 8.71, 16.628], [8.444, 9.613, 24.94], [10.318, 4.145, 20.876], [6.792, 6.061, 21.312], [8.112, 4.358, 23.132], [6.257, 5.314, 18.912], [7.001, 6.109, 23.418], [3.187, 9.613, 24.934], [8.446, 6.112, 24.94], [1.752, 2.614, 23.397], [4.305, 9.739, 20.374], [5.327, 7.98, 20.763], [8.445, 4.179, 19.927], [9.612, 6.109, 21.02], [7.004, 9.61, 23.414], [9.432, 7.901, 19.202], [9.475, 9.564, 21.168], [5.631, 2.608, 24.891], [5.585, 4.358, 22.932], [1.75, 6.115, 23.4], [2.867, 7.865, 23.116], [3.526, 5.777, 17.396], [8.115, 7.86, 23.127], [9.591, 7.861, 24.51], [5.518, 4.503, 20.712], [6.885, 7.914, 19.481], [5.586, 7.854, 22.931], [8.445, 2.608, 24.944], [9.593, 0.862, 24.509], [5.631, 6.107, 24.891], [0.347, 1.19, 17.3], [0.335, 4.364, 22.919], [5.551, 0.87, 20.821], [1.52, 9.506, 21.228], [1.482, 9.958, 17.157], [0.388, 2.614, 24.876], [2.781, 5.989, 19.549], [9.451, 2.239, 20.887], [4.334, 4.362, 24.512], [5.63, 9.611, 24.881], [3.071, 9.708, 18.555], [1.299, 4.426, 19.538], [2.869, 0.863, 23.114], [9.112, 5.744, 17.895], [4.334, 7.861, 24.512], [1.687, 6.355, 21.27], [9.435, 8.102, 13.201], [0.303, 0.67, 20.77], [2.865, 4.367, 23.116], [0.387, 6.112, 24.877], [8.156, 9.543, 19.721], [0.34, 0.868, 22.918], [4.335, 0.861, 24.511], [9.184, 0.439, 16.236], [1.443, 2.553, 21.227], [8.118, 0.861, 23.124], [8.101, 6.206, 19.64], [3.188, 2.614, 24.927], [3.188, 6.116, 24.932], [10.371, 6.929, 14.23], [8.27, 2.385, 19.274], [6.099, 6.103, 16.162], [9.723, 4.316, 16.575], [9.015, 8.476, 16.746], [7.876, 3.735, 15.771], [10.339, 2.659, 15.611], [6.297, 8.943, 17.09], [1.617, 9.372, 11.754], [4.717, 3.296, 16.508], [2.704, 4.166, 16.509], [4.967, 7.374, 17.129], [4.021, 1.128, 14.964], [4.282, 6.203, 20.948], [2.288, 9.381, 15.24], [1.557, 5.495, 11.736], [9.432, 6.095, 15.437], [4.311, 0.542, 17.794], [9.644, 0.438, 18.942], [3.81, 4.174, 19.548], [7.7, 9.537, 16.145], [6.483, 2.714, 21.224], [1.549, 0.702, 14.815], [6.859, 2.8, 18.149], [7.106, 0.76, 19.489], [4.475, 3.226, 11.666], [6.348, 4.383, 17.085], [8.514, 1.896, 15.031], [0.979, 7.855, 15.428], [2.514, 2.713, 19.618], [1.716, 0.848, 19.247], [2.045, 2.629, 17.614], [5.076, 1.433, 16.406], [9.673, 2.824, 18.073], [2.718, 6.864, 11.955], [7.345, 9.058, 14.465]]}, "structure_after_r2SCAN": {"cell_angstrom": [10.5, 10.5, 30.0], "elements": "O Si Si O O Si Si O O Si O O O O O O Si Si O O O O O Si O O O O O Si O O Si Si Si O O O O O Si O Si O O Si O Si O O O O O O Si Si Si O Si O Si O O O O O Si Si Si O O O O O O O Hf O O Hf Hf O Hf O Hf O O Hf O O O Hf O O Hf O Hf O O Hf O O O O Hf O O O Hf Hf O O O Hf O Hf O Hf O O O Hf O Hf O Hf O O O Hf O O Hf O O Hf O Hf O O O Hf O O Ti Ti O Sn O O O O O O Sn Sn O O Sn Ti O O O O Ti O O O O O Sn Sn O Ti O O Ti O O O", "tags": "011101101001001000001100111100000101100011010011010001100011010011011000122121121211212112122221111211222212211222212111211221121211122122112122111111111111111111111111111111111111", "positions_angstrom": [[3.617, 1.126, 7.19], [2.862, 1.684, 14.101], [8.003, 0.85, 11.808], [8.494, 1.206, 10.285], [2.63, 7.328, 5.363], [7.037, 6.021, 11.455], [3.068, 2.471, 11.25], [6.095, 4.151, 5.6], [6.993, 0.941, 15.564], [1.507, 3.139, 5.986], [9.418, 0.23, 5.817], [1.821, 8.408, 9.601], [2.141, 4.634, 5.747], [0.182, 6.115, 5.809], [6.291, 2.902, 9.891], [10.441, 2.784, 5.654], [6.279, 2.517, 5.791], [1.749, 6.162, 6.139], [7.219, 9.412, 6.669], [8.988, 1.961, 7.74], [3.489, 8.863, 13.462], [9.041, 1.254, 12.988], [2.459, 2.173, 5.089], [8.832, 9.543, 6.77], [6.764, 4.502, 11.984], [4.273, 8.567, 10.856], [9.927, 8.318, 10.318], [1.774, 7.379, 18.585], [9.32, 8.074, 6.374], [2.61, 7.685, 8.459], [4.846, 8.746, 6.13], [6.202, 2.205, 7.39], [6.778, 5.261, 6.591], [7.933, 8.501, 12.89], [9.443, 6.507, 6.745], [0.349, 0.337, 9.853], [6.71, 1.793, 12.143], [1.699, 2.822, 7.581], [9.465, 6.393, 8.377], [7.808, 2.2, 5.339], [0.732, 9.315, 10.376], [5.825, 6.388, 10.463], [3.26, 8.761, 5.907], [0.54, 5.928, 10.331], [5.09, 1.649, 5.074], [9.194, 1.832, 6.115], [3.017, 1.734, 9.777], [3.031, 8.427, 11.97], [9.324, 9.931, 8.268], [8.463, 6.108, 10.722], [3.969, 6.852, 8.773], [2.619, 8.9, 7.384], [6.53, 4.688, 8.091], [2.778, 3.26, 14.451], [6.075, 3.116, 11.46], [3.077, 2.262, 8.217], [6.088, 8.315, 7.036], [6.265, 6.781, 6.546], [9.712, 6.741, 9.925], [2.741, 1.472, 12.491], [3.602, 1.123, 5.559], [2.04, 3.698, 11.191], [8.343, 5.433, 6.246], [1.749, 6.509, 7.747], [7.707, 9.745, 11.85], [7.03, 7.189, 12.573], [5.746, 3.326, 8.468], [9.437, 0.849, 9.02], [5.04, 7.594, 9.769], [5.972, 8.356, 8.669], [3.092, 10.142, 5.056], [4.138, 3.494, 8.317], [0.585, 5.42, 13.076], [0.726, 7.717, 22.579], [0.775, 9.468, 24.534], [1.294, 5.203, 16.362], [2.141, 9.467, 23.059], [4.463, 7.611, 18.7], [7.104, 9.451, 21.003], [7.39, 2.46, 23.078], [0.712, 7.694, 20.472], [5.978, 0.715, 22.589], [10.756, 7.225, 17.068], [4.314, 1.798, 20.103], [9.982, 4.211, 24.17], [3.816, 8.587, 16.435], [8.834, 9.464, 24.6], [10.69, 4.016, 20.542], [7.162, 5.921, 20.98], [8.501, 4.21, 22.791], [6.606, 5.243, 18.583], [7.39, 5.961, 23.077], [3.576, 9.465, 24.594], [8.836, 5.964, 24.599], [2.141, 2.466, 23.057], [4.69, 9.595, 20.072], [5.722, 7.814, 20.451], [8.8, 4.058, 19.615], [9.992, 5.972, 20.699], [7.393, 9.462, 23.073], [9.808, 7.792, 18.919], [9.866, 9.436, 20.87], [6.02, 2.46, 24.55], [5.974, 4.21, 22.591], [2.14, 5.967, 23.059], [3.256, 7.717, 22.775], [3.835, 5.687, 17.102], [8.504, 7.712, 22.786], [9.98, 7.713, 24.169], [5.902, 4.347, 20.372], [7.268, 7.786, 19.161], [5.976, 7.706, 22.591], [8.834, 2.46, 24.603], [9.982, 0.714, 24.168], [6.02, 5.959, 24.55], [0.679, 1.091, 16.972], [0.724, 4.216, 22.578], [5.919, 0.731, 20.486], [1.931, 9.364, 20.822], [1.643, 9.708, 16.988], [0.777, 2.466, 24.535], [3.167, 5.849, 19.256], [9.818, 2.117, 20.561], [4.723, 4.214, 24.172], [6.019, 9.463, 24.54], [3.346, 9.551, 18.38], [1.671, 4.283, 19.197], [3.258, 0.714, 22.773], [9.521, 5.642, 17.635], [4.723, 7.713, 24.172], [2.063, 6.201, 20.95], [9.482, 8.029, 12.991], [0.66, 0.548, 20.442], [3.254, 4.219, 22.776], [0.776, 5.964, 24.536], [8.542, 9.42, 19.423], [0.729, 0.72, 22.578], [4.724, 0.713, 24.17], [9.456, 0.375, 15.992], [1.817, 2.427, 20.898], [8.507, 0.713, 22.783], [8.475, 6.085, 19.332], [3.577, 2.466, 24.586], [3.577, 5.967, 24.591], [10.482, 6.871, 13.978], [8.601, 2.27, 18.966], [6.361, 6.012, 15.854], [10.028, 4.25, 16.26], [9.251, 8.417, 16.551], [8.142, 3.694, 15.491], [10.582, 2.605, 15.261], [6.532, 8.894, 16.902], [1.62, 9.311, 11.766], [4.991, 3.204, 16.247], [2.996, 4.102, 16.236], [5.282, 7.284, 16.862], [4.253, 1.043, 14.723], [4.672, 6.033, 20.649], [2.494, 9.276, 15.123], [1.617, 5.398, 11.631], [9.598, 6.071, 15.229], [4.526, 0.433, 17.543], [10.009, 0.317, 18.652], [4.191, 4.04, 19.202], [7.942, 9.502, 15.977], [6.889, 2.56, 20.877], [1.78, 0.666, 14.848], [7.159, 2.722, 17.88], [7.463, 0.616, 19.133], [4.488, 3.145, 11.678], [6.623, 4.291, 16.787], [8.736, 1.833, 14.84], [1.17, 7.767, 15.13], [2.884, 2.581, 19.293], [2.075, 0.754, 18.925], [2.366, 2.525, 17.288], [5.304, 1.333, 16.176], [9.985, 2.709, 17.732], [2.724, 6.821, 11.94], [7.478, 9.034, 14.325]]}, "run_times": ["melt and quench of 2 cells with the learned potential PET-MAD, 64 runs (180 atoms): 2,502 to 6,397 s each on 4 vCPUs (AMD EPYC, Intel Xeon).", "r²SCAN relaxation, 127 runs (180 atoms): 124 to 801 s each on 16 vCPUs (AMD EPYC, Intel Xeon).", "HSE06 single point, 4 runs (180 atoms): 538 to 1,555 s each on 16 vCPUs (AMD EPYC, Intel Xeon)."]}